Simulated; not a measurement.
{"material": "amorphous SiO₂/largely crystalline HfO₂ with an oxide layer of 50% La and 50% Tm", "family": "dipole layers between amorphous silica and largely crystalline hafnia", "design": {"dopant": "La", "codopant": "Tm", "share": 50}, "added_cations_1e14_per_cm2": {"La": 3.63, "Tm": 3.63}, "method": "Learned potentials made this structure. NEP89 quenched the two films, and PET-MAD relaxed them, and then, with every mass set to 25 u, melted the middle of the stack at 5000 K, held it at 3200 K for 4.5 ps, cooled it to 1400 K in 9 ps and then to 100 K, and relaxed it. r²SCAN in our DFT code at 500 eV (PAW, Γ point, dipole correction) then relaxed it for up to 12 steps, towards 0.12 eV/Å. Atoms tagged 0 stayed where the potentials put them, and those tagged 2 moved as one body. The undoped stacks' and crystalline oxides' values were calculated beforehand in our DFT code, with the same PAW files. A threshold shift is the vacuum step of a blank, which is the same stack with a layer of HfO₂, less this stack's. The learned potential is poor for open 4f shells, so it melted Lu in place of Tm, and only the DFT relaxation tells the two apart. There Tm is trivalent, with its 4f electrons held in the core, so their levels are left out of the gap.", "check_against_measurements": "This method missed its check: for six elements, differences between mean shifts were 0.32 V off, where 0.25 was allowed and predicting no change gives 0.44. That supports a large change's direction, and not its size. The other quantities are unchecked. No measured shift was compared for Tm.", "limits": "There is no silicon channel, gate metal or fixed charge, and the layer was put at the interface by hand. The potentials have no explicit long-range electrostatics. PET-MAD's energies favour large dipoles more than r²SCAN's do, so it probably exaggerates differences between layers. The slab's free faces can set its gap. The melt's height is fixed by an assumed volume for each oxide, which the added thickness mostly repeats.", "note": "This is one small glass. Its step scatters from glass to glass by 0.6 to 1.2 V, depending on the layer, so only the mean of many is a prediction. A state's shares are as our DFT code divides it among the atoms, and another division would give other shares.", "caution": "Some of these results are doubtful; see the notes after them.", "zero_of_the_shifts": "The blank only adds HfO₂ to HfO₂, which should shift nothing, yet its vacuum step lies 0.26 ± 0.05 V from that of the stack with no layer, for an unknown cause. So the zero of these shifts is unsure by about that much, and those from the blank were mostly more negative than the measured ones.", "threshold_shift_of_all_cells_V": {"mean": -0.441, "standard_error": 0.075, "cells": 128, "mean_from_the_stack_with_no_layer": -0.177}, "r2SCAN": {"vacuum_step_hafnia_less_silica_eV": -0.564, "slab_gap_eV": 3.941, "highest_filled_state_shares": {"O": 0.95, "Si": 0.02, "Hf": 0.0, "Tm": 0.01, "La": 0.01}, "lowest_empty_state_shares": {"O": 0.6, "Si": 0.38, "Hf": 0.0, "Tm": 0.0, "La": 0.01}, "threshold_shift_V": -0.898, "largest_force_left_eV_per_angstrom": 0.063, "dopants": {"La": {"effective_coordination_number": 5.51, "oxygen_bond_angstrom": 2.432, "share_of_its_oxygens_on_Si": 0.63, "share_of_its_oxygens_on_Hf": 0.32}, "Tm": {"effective_coordination_number": 4.84, "oxygen_bond_angstrom": 2.184, "share_of_its_oxygens_on_Si": 0.65, "share_of_its_oxygens_on_Hf": 0.29}}, "Si_O_Si_bridges": 39, "oxygens_on_one_Si": 17, "O_O_bonds": 0}, "structure_from_the_learned_potentials": {"cell_angstrom": [10.5, 10.5, 29.0], "elements": "O Si O O O O O O O O O O O Si Si Si O O Si Si O O O O Si Si O Si Si O Si O Si O O O O Si O Si Si O O O Si O O O O O Si O O O O O O O Si O Si O Si O O Si Si Si Si O O O Hf O O Hf Hf O O O O O O O O O O O O Hf O O O Hf O Hf O O O O O O Hf O Hf O O Hf Hf Hf O O Hf O O O Hf Hf O O O O Hf O Hf Hf O Hf O Hf O Hf O O Hf Hf O O O Hf O O O Hf O O O O Tm La O La La O La Tm O Tm Tm O O O O O", "tags": "01100111000100001100110111110001100100111000001010010110000111100011001111121122222111212221111211212221112211212222112211212122112221122211121211111111111111111111", "positions_angstrom": [[9.02, 7.674, 5.963], [6.596, 6.755, 14.518], [3.092, 7.595, 10.765], [6.569, 7.898, 8.573], [5.704, 0.952, 7.615], [6.229, 0.369, 13.121], [5.246, 6.031, 15.037], [2.693, 1.644, 9.659], [7.184, 9.766, 6.025], [5.627, 4.313, 5.397], [6.888, 3.154, 7.282], [2.325, 4.029, 13.895], [9.786, 10.264, 5.923], [10.114, 6.482, 6.301], [3.222, 9.884, 6.243], [6.782, 3.162, 5.654], [9.852, 5.685, 12.282], [2.444, 7.625, 13.476], [4.653, 4.762, 6.663], [9.652, 3.538, 5.938], [5.834, 6.16, 10.345], [0.613, 7.023, 10.306], [3.261, 10.345, 7.795], [5.283, 2.498, 9.689], [5.898, 5.67, 11.921], [1.911, 7.807, 9.687], [1.751, 9.453, 9.617], [0.244, 5.562, 10.98], [9.175, 4.836, 8.56], [6.327, 1.685, 5.163], [5.993, 0.391, 6.091], [6.787, 8.288, 14.958], [4.738, 10.391, 12.698], [0.166, 2.249, 5.796], [3.303, 5.57, 6.238], [1.639, 4.794, 11.358], [5.41, 5.811, 7.629], [2.508, 6.942, 6.655], [3.762, 0.354, 13.911], [3.996, 1.966, 10.595], [7.759, 8.766, 9.227], [2.224, 7.022, 8.248], [3.272, 8.268, 6.163], [9.987, 6.098, 7.893], [8.67, 9.215, 6.454], [1.891, 0.118, 5.622], [7.928, 9.05, 10.71], [4.352, 3.371, 7.499], [8.858, 1.195, 12.292], [10.084, 5.055, 5.491], [0.534, 0.724, 6.325], [9.947, 4.578, 9.933], [1.067, 7.062, 5.944], [4.424, 0.561, 11.244], [6.437, 4.181, 12.098], [8.748, 9.251, 8.075], [8.274, 3.358, 5.082], [9.363, 3.619, 7.521], [5.638, 2.512, 8.088], [3.458, 2.939, 11.784], [8.64, 1.372, 16.47], [4.372, 6.086, 12.431], [10.113, 1.738, 13.209], [4.597, 10.316, 5.523], [0.81, 0.624, 7.955], [6.348, 6.304, 8.829], [2.021, 3.583, 12.358], [3.589, 7.519, 12.307], [2.168, 0.381, 8.845], [7.698, 5.417, 8.824], [10.211, 1.801, 16.696], [0.882, 2.421, 12.388], [0.349, 7.496, 18.077], [7.346, 8.826, 20.203], [9.84, 7.989, 13.857], [2.078, 0.843, 23.485], [1.86, 10.182, 19.79], [0.403, 6.185, 19.67], [3.826, 7.242, 23.917], [3.826, 10.049, 23.858], [7.325, 10.051, 23.866], [7.328, 1.992, 23.916], [3.827, 4.8, 23.863], [5.32, 1.357, 18.805], [7.411, 0.904, 20.232], [3.868, 6.346, 20.02], [9.067, 4.846, 21.909], [3.945, 1.326, 16.497], [9.076, 7.568, 22.102], [9.076, 0.846, 23.488], [5.575, 10.094, 21.904], [9.107, 3.375, 18.62], [1.923, 8.873, 18.294], [5.751, 10.23, 19.828], [0.249, 8.935, 20.286], [2.077, 6.094, 23.49], [8.29, 0.693, 17.973], [7.378, 6.192, 20.036], [9.066, 10.095, 21.904], [9.156, 8.714, 18.22], [7.325, 4.802, 23.871], [5.576, 4.846, 21.909], [5.578, 0.844, 23.489], [3.881, 8.188, 16.415], [5.541, 5.133, 19.794], [3.842, 9.26, 20.077], [3.827, 1.99, 23.916], [0.328, 3.43, 22.39], [0.466, 2.454, 18.48], [2.177, 5.089, 19.707], [2.074, 4.842, 21.907], [0.098, 0.891, 19.703], [3.829, 8.68, 22.387], [2.078, 2.315, 22.098], [5.577, 7.567, 22.104], [2.074, 10.09, 21.902], [3.865, 7.794, 18.392], [9.152, 5.01, 19.764], [0.325, 10.05, 23.855], [0.328, 7.242, 23.916], [2.372, 1.347, 18.802], [1.966, 3.768, 18.115], [0.328, 8.679, 22.386], [3.938, 3.946, 16.338], [7.327, 3.435, 22.393], [9.025, 10.142, 19.72], [7.328, 7.244, 23.918], [3.828, 3.431, 22.389], [0.455, 3.718, 20.264], [7.222, 2.381, 18.773], [0.329, 1.991, 23.915], [9.076, 6.096, 23.493], [5.579, 2.318, 22.104], [7.243, 3.726, 20.308], [7.415, 7.499, 18.544], [5.578, 6.095, 23.494], [9.077, 2.319, 22.102], [0.326, 4.8, 23.861], [5.8, 9.056, 18.165], [3.817, 2.648, 18.011], [3.846, 3.733, 20.097], [2.077, 7.564, 22.1], [2.405, 6.36, 17.976], [7.326, 8.684, 22.39], [6.814, 6.685, 12.877], [7.563, 2.635, 16.664], [8.079, 0.437, 15.292], [5.724, 3.791, 18.214], [6.145, 4.256, 16.08], [3.027, 6.067, 15.575], [4.635, 8.768, 12.537], [8.282, 9.535, 13.203], [9.818, 5.677, 14.432], [8.963, 6.213, 18.023], [5.382, 10.001, 15.894], [1.006, 8.915, 14.494], [9.309, 2.962, 14.003], [7.269, 2.502, 13.137], [3.726, 2.448, 14.705], [7.673, 5.698, 15.2], [0.189, 0.345, 13.904], [5.635, 6.492, 18.14], [0.713, 7.324, 16.077], [5.735, 2.873, 14.549]]}, "structure_after_r2SCAN": {"cell_angstrom": [10.5, 10.5, 29.0], "elements": "O Si O O O O O O O O O O O Si Si Si O O Si Si O O O O Si Si O Si Si O Si O Si O O O O Si O Si Si O O O Si O O O O O Si O O O O O O O Si O Si O Si O O Si Si Si Si O O O Hf O O Hf Hf O O O O O O O O O O O O Hf O O O Hf O Hf O O O O O O Hf O Hf O O Hf Hf Hf O O Hf O O O Hf Hf O O O O Hf O Hf Hf O Hf O Hf O Hf O O Hf Hf O O O Hf O O O Hf O O O O Tm La O La La O La Tm O Tm Tm O O O O O", "tags": "01100111000100001100110111110001100100111000001010010110000111100011001111121122222111212221111211212221112211212222112211212122112221122211121211111111111111111111", "positions_angstrom": [[9.02, 7.674, 5.963], [6.894, 6.839, 14.348], [3.2, 7.585, 10.684], [6.569, 7.898, 8.573], [5.704, 0.952, 7.615], [6.477, 0.346, 12.865], [5.561, 6.099, 14.865], [2.731, 1.646, 9.644], [7.184, 9.766, 6.025], [5.627, 4.313, 5.397], [6.888, 3.154, 7.282], [2.435, 4.132, 13.762], [9.786, 10.264, 5.923], [10.114, 6.482, 6.301], [3.222, 9.884, 6.243], [6.782, 3.162, 5.654], [10.118, 5.588, 12.313], [2.663, 7.673, 13.374], [4.653, 4.762, 6.663], [9.652, 3.538, 5.938], [5.826, 6.151, 10.317], [0.669, 7.027, 10.308], [3.261, 10.345, 7.795], [5.334, 2.519, 9.68], [6.024, 5.669, 11.875], [1.958, 7.811, 9.685], [1.768, 9.456, 9.628], [0.372, 5.529, 10.929], [9.175, 4.836, 8.56], [6.327, 1.685, 5.163], [5.993, 0.391, 6.091], [7.102, 8.377, 14.753], [4.974, 10.351, 12.529], [0.166, 2.249, 5.796], [3.303, 5.57, 6.238], [1.814, 4.765, 11.134], [5.41, 5.811, 7.629], [2.508, 6.942, 6.655], [4.05, 0.338, 13.768], [4.06, 1.938, 10.558], [7.768, 8.747, 9.217], [2.224, 7.022, 8.248], [3.272, 8.268, 6.163], [9.987, 6.098, 7.893], [8.67, 9.215, 6.454], [1.891, 0.118, 5.622], [7.986, 9.006, 10.694], [4.352, 3.371, 7.499], [9.129, 1.193, 12.072], [10.084, 5.055, 5.491], [0.534, 0.724, 6.325], [9.963, 4.591, 9.927], [1.067, 7.062, 5.944], [4.513, 0.506, 11.109], [6.581, 4.19, 12.019], [8.748, 9.251, 8.075], [8.274, 3.358, 5.082], [9.363, 3.619, 7.521], [5.638, 2.512, 8.088], [3.617, 2.918, 11.781], [9.008, 1.486, 16.191], [4.499, 6.07, 12.406], [10.336, 1.736, 13.043], [4.597, 10.316, 5.523], [0.81, 0.624, 7.955], [6.348, 6.304, 8.829], [2.163, 3.635, 12.242], [3.773, 7.522, 12.197], [2.168, 0.381, 8.845], [7.698, 5.417, 8.824], [10.593, 1.868, 16.441], [1.081, 2.436, 12.226], [0.756, 7.632, 17.941], [7.748, 8.947, 19.92], [10.164, 8.028, 13.77], [2.491, 0.964, 23.205], [2.265, 10.307, 19.521], [0.804, 6.289, 19.479], [4.24, 7.363, 23.636], [4.24, 10.17, 23.577], [7.739, 10.172, 23.585], [7.742, 2.113, 23.635], [4.24, 4.92, 23.582], [5.729, 1.438, 18.459], [7.804, 1.029, 19.958], [4.281, 6.453, 19.778], [9.48, 4.967, 21.629], [4.161, 1.405, 16.263], [9.489, 7.688, 21.821], [9.49, 0.966, 23.207], [5.989, 10.215, 21.623], [9.511, 3.5, 18.339], [2.333, 9.027, 18.016], [6.158, 10.348, 19.544], [0.656, 9.025, 19.981], [2.491, 6.215, 23.209], [8.67, 0.802, 17.701], [7.784, 6.314, 19.765], [9.479, 10.216, 21.623], [9.546, 8.836, 17.943], [7.738, 4.922, 23.59], [5.989, 4.966, 21.628], [5.992, 0.965, 23.209], [4.251, 8.293, 16.186], [5.946, 5.252, 19.521], [4.253, 9.38, 19.809], [4.24, 2.111, 23.635], [0.741, 3.551, 22.109], [0.856, 2.563, 18.218], [2.58, 5.19, 19.454], [2.488, 4.962, 21.627], [0.494, 0.989, 19.422], [4.242, 8.8, 22.106], [2.491, 2.436, 21.817], [5.99, 7.688, 21.824], [2.488, 10.211, 21.622], [4.275, 7.914, 18.145], [9.549, 5.12, 19.495], [0.738, 10.17, 23.575], [0.741, 7.363, 23.635], [2.767, 1.495, 18.606], [2.338, 3.89, 17.836], [0.741, 8.8, 22.105], [4.277, 4.011, 16.069], [7.74, 3.556, 22.112], [9.414, 10.262, 19.429], [7.742, 7.364, 23.637], [4.241, 3.552, 22.109], [0.859, 3.812, 19.99], [7.619, 2.497, 18.501], [0.742, 2.111, 23.634], [9.489, 6.217, 23.212], [5.993, 2.438, 21.823], [7.655, 3.846, 20.028], [7.816, 7.605, 18.265], [5.991, 6.216, 23.213], [9.49, 2.44, 21.821], [0.739, 4.921, 23.58], [6.204, 9.156, 17.902], [4.186, 2.744, 17.752], [4.246, 3.838, 19.83], [2.49, 7.685, 21.819], [2.789, 6.489, 17.783], [7.74, 8.805, 22.109], [7.0, 6.716, 12.708], [7.955, 2.757, 16.412], [8.353, 0.539, 15.058], [6.107, 3.896, 17.951], [6.47, 4.302, 15.821], [3.343, 6.153, 15.391], [4.863, 8.734, 12.352], [8.6, 9.534, 13.043], [10.184, 5.763, 14.471], [9.396, 6.326, 17.777], [5.735, 10.164, 15.684], [1.316, 9.01, 14.421], [9.523, 2.905, 13.874], [7.512, 2.457, 12.944], [3.963, 2.508, 14.46], [7.987, 5.818, 15.043], [0.429, 0.362, 13.734], [6.034, 6.599, 17.884], [1.081, 7.378, 15.937], [6.014, 2.798, 14.39]]}, "notes_on_the_results": {"known_limit": "Where our DFT code holds a lanthanide's 4f shell in the core, it uses pslibrary's PAW files with an added f projector. That projector was set by agreement with VASP, so a repeat in VASP isn't wholly independent. "}, "run_times": ["melt and quench of 2 cells with the learned potential PET-MAD, 64 runs (164 atoms): 2,121 to 5,505 s each on 4 vCPUs (AMD EPYC, Intel Xeon).", "r²SCAN relaxation in our DFT code, 128 runs (164 atoms): 119 to 1,366 s each on 16 vCPUs (AMD EPYC, Intel Xeon).", "HSE06 single point in our DFT code, 4 runs (164 atoms): 464 to 1,400 s each on 16 vCPUs (AMD EPYC, Intel Xeon)."]}